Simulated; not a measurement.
{"formula": "La6TeO12", "space_group": "R-3", "property": "electric field gradients and quadrupole couplings", "method": {"name": "r²SCAN", "program": "dft", "known_error": "In our tests on 74 crystals, 83 quadrupole couplings of various elements lay typically 10% from the measured ones, and within 25% four times in five, though small ones can be far off."}, "notes": ["The gradients are for atoms at rest. Vzz is the tensor's principal value of largest size. A coupling is the size of eQVzz/h, for the isotope's tabulated quadrupole moment Q (Stone, IAEA, INDC(NDS)-0833, 2021). A site's number counts its element's sites in the structure's order.", "Spin–orbit coupling is left out, which can move the gradients at and beside Te. In our tests it moved some heavy elements' by next to nothing, and Bi's in Bi₂Se₃ by over half.", "The remaining notes are on the crystal's structure and ground state.", "The gap in r²SCAN is typically 20 to 30% too narrow, by our tests."], "caution": "Some of these results are doubtful; see the notes after them.", "values": {"sites": {"La": {"Vzz_1e21_V_per_m2": -19.3, "asymmetry": 0.53, "Vzz_axis": "towards a neighbouring O", "isotope": "139La", "quadrupole_coupling_size_MHz": 96.3, "highest_NQR_line_MHz": 20.0}, "Te": {"Vzz_1e21_V_per_m2": 2.95, "asymmetry": 0.0}, "O1": {"Vzz_1e21_V_per_m2": 1.81, "asymmetry": 0.82, "isotope": "17O", "quadrupole_coupling_size_MHz": 1.12, "highest_NQR_line_MHz": 0.305}, "O2": {"Vzz_1e21_V_per_m2": 10.9, "asymmetry": 0.05, "isotope": "17O", "quadrupole_coupling_size_MHz": 6.76, "highest_NQR_line_MHz": 2.03}}}, "structure": {"cell": {"a": 10.354, "c": 9.928}, "sites": [["La", "18f", 0.0462, 0.2537, 0.649], ["Te", "3a", 0, 0, 0], ["O", "18f", 0.0364, 0.2278, 0.4049], ["O", "18f", 0.0415, 0.176, 0.8932]], "relaxed_in": "r²SCAN", "starting_structure": "a calculated one from the Open Quantum Materials Database"}, "ground_state": {"method": "r²SCAN", "program": "dft", "energy_above_hull_meV_per_atom": 0, "magnetic_order": "none"}, "notes_on_the_results": {"notes": ["Where the asymmetry is near 1, Vzz's sign and axis say little."]}, "run_times": {"this_property": ["r²SCAN single point with electric field gradients (19 atoms, 162 k-points): 7 s on 16 vCPUs (AMD EPYC)."]}}